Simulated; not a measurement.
{"film": "amorphous InGaZnO₄ of low density (4.75 g/cm³)", "defect": "one H in an oxygen vacancy", "method": "Plane-wave PAW DFT in VASP 6.6.1, with the potentials In_d, Ga_d_GW, Zn, O and H, at 450 eV, in a periodic amorphous cell of about 72 metal atoms, made self-consistent at the one k-point (¼, ¼, ¼). Each run begins with a rough one in PBEsol, which in a charged cell gives a BRMIX warning, as it starts from neutral atoms. Every run is a single point at a structure that r²SCAN relaxed in our DFT code, in a cell that a learned potential had quenched. A defect's structure is a minimum from a search about one site. It needn't be the lowest there, nor its charge the stable one. The cell has one defect for about 100 O, and a uniform background cancels any charge. Its O are matched to the perfect film's by the least movement, which also names any vacant site, and a distance from the defect is from the nearest of that site and its H. r²SCAN and LAK are meta-GGAs, and HSE06 is a screened hybrid. A shift is a core electron's binding energy, as XPS sees it, less its element's mean in the perfect cell. An initial-state shift has no hole, and is that of the depth of r²SCAN's 1s level, for the metals too. A shift with the hole comes from the cost in total energy of taking an electron from one atom's O 1s, In 3d, Ga 2p or Zn 2p shell and out of the cell, while the valence electrons relax, without spin, and the atoms and the other core electrons are held. That cost less the 1s level's depth is set against its mean over eight O, or two atoms of that metal, drawn at random from the perfect cell, and the difference is added to the initial-state shift. A defect's cell is aligned with the perfect one on the levels of the half of the atoms that lie furthest from the defect. The atoms described are any hydroxyl's O, the nearest metal to any H on metal and, where electrons are trapped, the nearby metal or pair of metals whose spheres gain most s electrons in r²SCAN. Beside an H, those must also match the metals that hold the electrons in our DFT code. If that leaves no O or no metal, the most changed one is added, which is that within 4 Å whose 1s level the defect moves most, up or down. In, Ga and Zn count as bonded to O within 2.65, 2.35 and 2.5 Å, and to H within 2.45, 2.2 and 2.25, and H to O within 1.3.", "film's_making": "The film is modelled by 8 cubic, periodic and stoichiometric cells of 168 atoms, with no surface and no hydrogen of their own. A learned potential cooled each from a melt, at 10 K/ps from 1,900 to 700 K, in a swollen box that it then released, which left it less dense, with wider voids. r²SCAN relaxed the cells to zero pressure, though a cube keeps a shear stress of about 1 GPa, and aged them: it put a vacancy (neutral, and +2) or a proton at each O, or a hydride beside each metal atom, relaxed, undid that and relaxed again, and kept any form that was over 0.04 eV lower with no O–O or metal–metal bond. A wider search can still find lower ones. A sputtered or ALD film isn't made so, and its structure may differ.", "known_errors": "An initial-state shift can have the wrong sign beside a defect: in our first 450 or so defects, r²SCAN's hole added 0.4 to 1.0 eV at a hydroxyl, and took 0.3 to 1.0 eV from a metal with trapped electrons, 0.2 ± 0.1 from a hydride's metal and 0.1 ± 0.2 from an O beside a vacancy. Beside a charged defect that was alone, with no free carriers, the shifts would be roughly 0.2 eV higher for each positive charge and lower for each negative one, which can be 100% of them, and that isn't added. The few drawn atoms leave the zero of the shifts with a hole unsure by about 0.04 eV, or 8% of a shift of 0.5 eV. In five defects' cells, a cutoff of 600 eV or four k-points moved r²SCAN's shifts by at most 0.01 eV, or 2% of their mean size. Between gases, such shifts were within about 5% of those of PySCF with all electrons, though each metal had only two or three gases. No larger cell was tried, and no second code has repeated a film.", "lab_check": "Against hydroxyls' measured O 1s shifts in eight crystalline hydroxides and oxyhydroxides, r²SCAN's were 14% (0.16 eV) off on average, mostly too small, which passes our bar of 25%. LAK's and HSE06's were 12% off. In amorphous InGaZnO₄, ZnGa₂O₄ and ZnAl₂O₄, seven separations of O 1s from a metal's line, less the same in that metal's own oxide, were 92% (0.23 eV) off in r²SCAN, which misses that bar, though the sources themselves scatter by 0.1 to 0.3 eV. The shifts of metal–metal bonds in GaSe and InSe had the right sign and were 33% too small, but are too few for a test. No shift at a vacancy or a hydride was checked.", "series": "XPS shifts: single H atoms in oxygen vacancies in amorphous InGaZnO₄ of low density (4.75 g/cm³)", "cell": {"name": "cell 7, site 130", "atoms_with_no_defect": "In24 Ga24 Zn24 O96", "side_Å": 13.74, "film's_density_g/cm³": 4.75}, "charge": "−1", "hydrogen_is": "H on metal", "metals_about_the_vacant_site_in_the_perfect_film": "In2Ga", "atoms_within_4_Å_of_the_defect_or_described_below,_by_their_numbers_in_this_cell,_xyz_in_Å": "the vacant site: -0.03 0.51 -0.01; H 167: 0.00 0.00 0.00; Ga 39: -0.84 -0.29 1.33; In 20: -0.07 0.12 -2.22; O 112: 0.01 2.18 -1.99; O 87: -2.20 1.00 1.39; Zn 61: 1.82 0.48 1.95; O 119: 0.17 -0.20 2.88; O 139: 0.93 -1.78 -2.09; O 85: -1.55 -1.95 1.50; O 129: 2.69 1.59 0.61; Ga 45: -1.35 2.64 1.69; O 107: -1.83 -0.95 -2.29; O 140: 0.25 2.47 2.55; In 18: 2.12 2.64 -1.19; O 120: 2.65 -1.26 1.47; O 158: -1.26 3.85 0.34; Ga 38: 0.71 -3.48 -1.43; Zn 59: -0.94 3.94 -1.54; Zn 60: -3.09 -2.32 0.52; O 108: -1.10 -3.68 -1.06", "about_this_form": ["In r²SCAN this form's highest filled level lies over the conduction edge or within 0.3 eV of it, so in a larger cell the band may take its electrons.", "Its H is bonded as at charge +1, and metals nearby trap the two further electrons. Except in Ga-rich films with no In, such forms nearly always lie over their site's form at +1 in HSE06, even with the Fermi level at the conduction edge."], "atoms": [{"line": "O 1s of atom 158", "is": "the most changed O within 4 Å", "neighbours_(and_how_many_O_each_metal_has)": "Ga at 1.81 Å (4 O), Zn at 1.92 Å (4 O), In at 2.12 Å (5 O)", "from_the_defect_Å": 3.58, "in_the_perfect_film": "Ga at 1.87 Å (4 O), Zn at 2.00 Å (4 O), In at 2.25 Å (5 O), In at 2.39 Å (6 O)", "moved_from_there_Å": 0.35, "initial-state_shift_in_r²SCAN_eV": -0.32, "of_which_the_change_from_the_perfect_film_eV": -0.61, "shift_with_the_hole_eV": {"r²SCAN": -0.32, "LAK": -0.32, "HSE06": -0.35}}, {"line": "Ga 2p of atom 39", "is": "the nearest metal to an H on metal", "neighbours": "O at 1.81, 1.85 and 1.87 Å; H at 1.60 Å; nearest metal Zn at 2.84 Å", "from_the_defect_Å": 1.6, "in_the_perfect_film": "O at 1.81, 1.82, 1.87 and 1.89 Å; nearest metal Zn at 2.87 Å", "moved_from_there_Å": 0.11, "initial-state_shift_in_r²SCAN_eV": 0.21, "of_which_the_change_from_the_perfect_film_eV": 0.24, "shift_with_the_hole_eV": {"r²SCAN": 0.01, "LAK": 0.03, "HSE06": -0.03}}, {"line": "In 3d of atom 18", "is": "a metal with a share of the trapped electrons", "neighbours": "O at 2.16, 2.19 and 2.30 Å; nearest metal In at 2.90 Å", "from_the_defect_Å": 3.25, "in_the_perfect_film": "O at 2.08, 2.10, 2.12, 2.16 and 2.25 Å; nearest metal Ga at 3.04 Å", "moved_from_there_Å": 1.64, "s_electrons_gained_in_r²SCAN": 0.24, "initial-state_shift_in_r²SCAN_eV": 0.1, "of_which_the_change_from_the_perfect_film_eV": 0.31, "shift_with_the_hole_eV": {"r²SCAN": -0.65, "LAK": -0.56, "HSE06": -0.75}}], "other_atoms_within_4_Å": {"columns": "the atom (and its neighbours), its distance from the defect in Å, its initial-state shift in r²SCAN, and the change in that from the perfect film, in eV", "rows": ["In 20 (4 O and 1 H, was 5 O) 2.23 0.21 0.53", "O 112 (In3Zn, was In3) 2.59 0.03 0.23", "O 87 (Ga3) 2.63 0.66 -0.10", "Zn 61 (4 O) 2.69 -0.45 0.19", "O 119 (InGaZn) 2.89 -0.12 -0.13", "O 139 (In2Ga) 2.90 -0.27 0.20", "O 85 (InGaZn) 2.90 0.16 -0.03", "O 129 (In2Zn) 2.99 -0.51 0.07", "Ga 45 (4 O) 3.03 0.03 -0.36", "O 107 (In2Ga) 3.08 -0.11 0.20", "O 140 (InGaZn) 3.24 0.11 -0.10", "O 120 (GaZn2) 3.28 -0.83 0.01", "Ga 38 (4 O) 3.83 -0.40 0.13", "Zn 59 (4 O) 3.87 -0.36 -0.66", "Zn 60 (3 O) 3.90 0.54 0.03", "O 108 (Ga2Zn) 3.98 0.22 0.08"]}, "initial-state_shifts_in_r²SCAN_of_the_cell's_95_O": {"mean_change_from_the_perfect_film_of_the_11_within_4_Å_eV": -0.02, "greatest_eV": {"here": 0.79, "at_the_same_sites_in_the_perfect_film": 0.76}, "number_over_+0.8_eV": {"here": 0, "at_the_same_sites_in_the_perfect_film": 0}}, "rough_addition_to_the_shifts_beside_the_defect_if_it_were_alone,_with_no_background_or_free_carriers,_as_a_point_charge_in_the_film's_calculated_static_permittivity_eV": -0.31, "mean_seconds_for_one_hole_on_16_vCPUs,_with_the_last_two_starting_from_r²SCAN's_orbitals": {"the start in PBEsol": 278, "r²SCAN": 460, "LAK": 503, "HSE06": 2726}, "run_times": ["r²SCAN ground state, with core levels and field gradients, in VASP, 2 runs (168 atoms): 921 to 931 s each on 16 vCPUs (AMD EPYC).", "single points with a core hole in r²SCAN, then LAK, then HSE06, in VASP, 3 runs (168 atoms): 3,599 to 4,198 s each on 16 vCPUs (AMD EPYC, Intel Xeon).", "LAK ground state, with core levels and field gradients, in VASP (168 atoms): 1,366 s on 16 vCPUs (AMD EPYC).", "HSE06 ground state, with core levels and field gradients, in VASP (168 atoms): 3,873 s on 16 vCPUs (AMD EPYC)."]}